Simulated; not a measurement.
{"reaction": "[Au(HSO₄)(H₂O)] ⇌ [Au(SO₄)(H₂O)]⁻ + H⁺", "what": "Loss of a proton from Au(I) with 1 × sulfate, at a net charge of 0", "ligand": {"name": "sulfate", "as_a_neutral_molecule": "H₂SO₄", "SMILES_without_its_movable_protons,_and_with_its_donors_numbered": "[O-:1]S([O-:2])(=[O:3])=[O:4]"}, "about": "An equilibrium in water at 25 °C and infinite dilution, of the sort that decides what wet etches, cleans and polishes dissolve and keep in solution. A complex here has one central atom, and is given in its lowest form found, with whatever number of bound waters that has. Ions and ligands are crossed to fill series, so many of these species would really precipitate, polymerise or react further, or form too slowly to be seen, and none of that is considered.", "series": ["Loss of a proton from M(I) with 1 × sulfate, at a net charge of 0", "Loss of a proton from Au(I) with 1 × L, at a net charge of 0", "Loss of a proton from Au(I) with n × sulfate, at a net charge of +2 − 2n", "Loss of a proton from Au(I) with 1 × sulfate, at a net charge of q"], "method": {"solvent": "There are two models of the water, both inside a continuum. The fuller one gives each solute 12 explicit outer waters, beyond any that are bound to its centre. The other has no outer waters. The continuum has no hydrogen bonds, and hydrates small or highly charged ions too weakly, so without outer waters a reaction that neutralises charge is often too favourable by many powers of ten.", "structures": "The learned potential OrbMol-v2, with a cheap continuum and corrections from DFT, searched the number of bound waters, the donors, the protons' places, the shape and the conformation. The lowest forms were then relaxed in B3LYP-D4 by PySCF, in C-PCM water with SMD's radii, with def2-SVP on H to F, def2-TZVP on heavier atoms (less the main groups' f functions), and diffuse functions on N, chalcogens and halogens. They were ranked by their free energy in ωB97M-V, the main method, less 8 kJ/mol for each bound water, which is our estimate of its gain from outer waters. The lowest was given outer waters, as were any close second and any likely form with one or two more bound waters, which may last only among outer ones. The lowest of those was then taken, by that method and the potential's vibrations, or by DFT's own where those were in doubt. It's used in every method. The model with no outer waters uses the form from which that cluster was begun, which needn't be its own lowest. Except under its clusters, a species is described below as it is with no outer waters.", "outer_waters": "The learned potential searched about 250 arrangements of the outer waters on that form, and B3LYP-D4 relaxed the whole of the likeliest cluster in which the solute keeps its protons and ligands. Its vibrations are from one-sided differences of DFT's forces, less the potential's estimate of their anharmonic error. A solute X has the chemical potential of X(H₂O)₁₂, less that of (H₂O)₁₂ at a twelfth of the liquid's concentration. One minimum so stands for the liquid's many arrangements. Bound waters may come off as it relaxes, which leaves more than 12 outer ones, and those further ones are subtracted at water's own chemical potential. The solute's conformation isn't searched again among the waters, so it may keep an inner hydrogen bond that they would really open. A free ligand, or an ion with only water's ligands, usually has the mean of two or three independent searches. Any CCSD(T) value with outer waters is ωB97M-V's, plus what CCSD(T) changes in the reaction without them, in which each proton is for this counted as H₃O⁺ less H₂O. There is none if a species has another form among the waters.", "free_energies": "All methods share the terms for nuclear motion: a rigid rotor with B3LYP-D4's unscaled harmonic vibrations, from differences of its forces, with Grimme's free-rotor entropy for modes under about 100 cm⁻¹. Small imaginary wavenumbers, which waters' nearly free turns often give, count as real. The terms include the spin's multiplicity and the symmetry number, which for a complex and its clusters is that of its donors on the nearest ideal polyhedron, halved if it's chiral and its ligand isn't. A linear complex has the whole molecule's, if that is larger. Other forms, conformers and orbital degeneracy aren't counted. Solutes are at 1 mol/L, and water is the pure liquid.", "energies": "Final energies are single points by PySCF, in the def2-TZVPD basis with density fitting, in SMD's continuum of water at 25 °C, with SMD18's radii for Br and I and at least 2 Å for each metal. Elements past Kr have def2's scalar-relativistic core potentials, and there is no other relativity, no spin–orbit coupling and no counterpoise correction. The second continuum is C-PCM, with 1.2 times the van der Waals radii (1.32 Å for H, and at least 2.4 Å for metals) and no surface tensions. The values in a vacuum are on the same structures. There most ions with two or more negative charges don't bind their last electrons, which only the basis holds in. CCSD(T) is a composite estimate of its basis limit in a vacuum, with ωB97M-V's solvation energy added: Hartree–Fock in quadruple zeta, MP2's correlation extrapolated from triple and quadruple zeta (both by PySCF), and Psi4's DLPNO-CCSD(T) less its local MP2 in triple zeta, with its normal cut-offs, but for a tight one on pairs and looser ones on triples. The bases are jun-cc-pV(n+d)Z for H, B to F and Al to Cl, cc-pwCVnZ for the d block, and aug-cc-pwCVnZ less its highest diffuse shell for the heavier p block, with core potentials from Cu on. The d block's outer cores and the heavier p block's d shells are correlated, and other cores are frozen. On 14 small reactions of ours, the local approximation was 0.014 eV (0.6% of their mean size) from canonical CCSD(T) on average, and at most 0.04 eV (3%), and bound every complex a little too weakly.", "water": "With outer waters, a water molecule's chemical potential is the step from (H₂O)₁₂ to (H₂O)₁₃, by the means of about 16 searches of each. Without them, it's that of one molecule in the continuum, at 55.34 mol/L.", "protons": "With outer waters, the proton's chemical potential is calculated, as the step from (H₂O)₁₂ to H⁺(H₂O)₁₂. Without them it isn't calculated: its hydration free energy is −1112.5 kJ/mol, which Tissandier and colleagues derived from measurements (as given by Kelly, Cramer and Truhlar, J. Phys. Chem. B 111, 408).", "properties": "Charges, spins and Wiberg's bond orders are of ωB97M-V's orbitals in SMD, in intrinsic atomic orbitals that are built on the free atoms' Hartree–Fock orbitals. The frontier levels are that calculation's too, where the lowest empty one is often a diffuse state, and the dipole is about the centre of mass.", "tests": "Of 464 species that were searched again with twice the starts, 13 came out over 14 kJ/mol lower with outer waters, which is 2.5 powers of ten in a constant, and 13 as much higher. The largest fall was 25 kJ/mol. Of 925 searches of outer waters on ions that had several, 1 ended over 25 kJ/mol above their middle one, or the lower of two. Such a stray is left out, but wouldn't be noticed in a complex with a ligand, which nearly always has only one. In 189 reactions with no outer waters, ωB97M-V/def2-QZVPPD was 2.9 kJ/mol from the main method on average (4.2% of their free energies' mean size). In 189 reactions with no outer waters, ωB97M-V by Psi4 was 0.9 kJ/mol from the main method on average (1.3% of their free energies' mean size).", "runs": "The runs below include those on rival forms, whose warnings needn't apply to the forms that are used."}, "doubts": ["Some of these results are doubtful; see the notes after them."], "results": [{"model": "with 12 outer waters", "equation": "[Au(HSO₄)(H₂O)] ⇌ [Au(SO₄)(H₂O)]⁻ + H⁺", "known_error": "Against 183 pKa values of complexes and oxoacids that were measured, or follow from measured constants, ωB97M-V's values with 12 outer waters were 1.6 powers of ten off on average (26% of their mean size), with a mean error of −0.3. The other methods' average misses were: PBE0-D3(BJ) 2.2, r²SCAN-D4 2.6, CCSD(T) 2.1 (on 81). Between like-charged cases that differ only in the ion or the ligand, the 1548 changes were off by 55% of their measured mean size, and 90% of the 1221 of a power of ten or more had the right sign. Within one oxidation state, the 563 changes were off by 80% of their measured mean size, and 85% of the 362 of a power of ten or more had the right sign. The check of ωB97M-V, whose marks were 2 powers of ten, 50% and 85%, was missed. For the 50 with this case's charges, the mean error was −1.0, with a standard deviation of 2.2. Too few have this ion or this ligand to give an error for those.", "scatter": "Independent searches of one solute's outer waters scatter by about 6 kJ/mol, which here is a standard deviation of about 1.4 in the value.", "pKa": {"ωB97M-V": -3.2, "PBE0-D3(BJ)": -2.8, "r²SCAN-D4": -3.7, "CCSD(T)": -3.6}, "agreement": "The 4 methods agree in sign, and span 0.9, or 28% of ωB97M-V's value. They share the structures and the model of the water, whose errors aren't in that spread."}, {"model": "with no outer waters", "equation": "[Au(HSO₄)(H₂O)] ⇌ [Au(SO₄)(H₂O)]⁻ + H⁺", "known_error": "Against 184 pKa values of complexes and oxoacids that were measured, or follow from measured constants, ωB97M-V's values with no outer waters were 3.7 powers of ten off on average (61% of their mean size), with a mean error of −1.6. The other methods' average misses were: PBE0-D3(BJ) 3.7, r²SCAN-D4 3.6, LC-ωPBE-D3(BJ) 3.8, CCSD(T) 4.3 (on 98). Between like-charged cases that differ only in the ion or the ligand, the 1583 changes were off by 91% of their measured mean size, and 87% of the 1256 of a power of ten or more had the right sign. Within one oxidation state, the 564 changes were off by 118% of their measured mean size, and 85% of the 363 of a power of ten or more had the right sign. The check of ωB97M-V, whose marks were 2 powers of ten, 50% and 85%, was missed. For the 51 with this case's charges, the mean error was −1.4, with a standard deviation of 3.9. Too few have this ion or this ligand to give an error for those.", "pKa": {"ωB97M-V": -3.3, "PBE0-D3(BJ)": -0.9, "r²SCAN-D4": -2.3, "LC-ωPBE-D3(BJ)": -0.8, "CCSD(T)": -2.0}, "agreement": "The 5 methods agree in sign, and span 2.5, or 76% of ωB97M-V's value. They share the structures and the model of the water, whose errors aren't in that spread.", "in_another_continuum": {"ωB97M-V in C-PCM": -1.8}}], "free_energy's_parts_kJ_per_mol": {"ωB97M-V energy in a vacuum": 1419.3, "ωB97M-V SMD solvation": -279.5, "the protons' cited hydration": -1112.5, "B3LYP-D4 nuclear motion, with spin and symmetry": -45.8, "total with no outer waters": -18.6, "ωB97M-V change to the model with outer waters": 0.3, "total with 12 outer waters": -18.2}, "species": [{"species": "[Au(HSO₄)(H₂O)]", "spin": "singlet", "coordination_number": 2, "shape": "linear", "opposite_each_other": ["H₂O and sulfuryl O of HSO₄"], "bonds_to_the_centre": [{"donor": "sulfuryl O of HSO₄", "B3LYP-D4_lengths_Å": [2.048], "ωB97M-V_bond_orders": [0.34]}, {"donor": "H₂O", "B3LYP-D4_lengths_Å": [2.074], "ωB97M-V_bond_orders": [0.31]}], "ωB97M-V_charges_e": {"Au": 0.59, "HSO₄": -0.78, "H₂O": 0.19}, "the_ligands'_movable_protons_are_on": {"sulfuryl O": 1}, "most_positive_proton": {"on": "O", "ωB97M-V_charge_e": 0.456, "B3LYP-D4_bond_length_Å": 0.975}, "ωB97M-V_levels_eV": {"highest filled": -10.059, "lowest empty": 0.374}, "ωB97M-V_dipole_D": 16.81, "ωB97M-V_SMD_solvation_energy_kJ_per_mol": -153.6, "CCSD_T1_diagnostic": 0.0155, "B3LYP-D4_zero_point_energy_kJ_per_mol": 140.0, "symmetry_number": 1, "searched": {"relaxations by the learned potential": 220, "constitutions ranked by DFT": 10, "forms that DFT began to relax": 9}, "B3LYP-D4_harmonic_wavenumbers_cm⁻¹": "34 73 86 136 141 234 293 400 433 444 543 557 600 618 765 776 962 1119 1151 1298 1585 3682 3704 3772", "B3LYP-D4_atoms_Å": "Au 0.000 0.000 0.000; O 0.822 0.271 -3.548; S 1.059 -1.103 -2.761; O 1.382 -0.694 -1.343; O 2.238 -1.647 -3.376; O -0.161 -1.868 -2.838; O -1.306 0.688 1.457; H -2.219 0.379 1.310; H -1.354 1.661 1.484; H -0.021 0.695 -3.290", "its_clusters_with_outer_waters": [{"hydrogen_bonds_given_to_the_outer_waters": 3, "hydrogen_bonds_taken_from_them": 4, "ωB97M-V_charge_on_them_e": 0.24, "B3LYP-D4_bonds_to_the_centre_Å": {"sulfuryl O of HSO₄": [2.058], "H₂O": [2.057]}, "ωB97M-V_chemical_potential_less_that_with_no_outer_waters_kJ_per_mol": -24.6}], "the_first_cluster's_B3LYP-D4_atoms_Å": "Au 0.000 0.000 0.000; O -1.019 -0.074 -3.418; S -0.100 -1.193 -2.873; O 0.783 -0.567 -1.817; O 0.734 -1.605 -3.982; O -0.932 -2.242 -2.296; O -0.777 0.528 1.830; H -1.579 -0.077 1.988; H -1.094 1.482 1.834; H -1.791 0.264 -2.746; O -2.612 -1.273 2.062; H -3.302 -1.267 2.768; H -1.978 -2.012 2.272; O 0.162 -3.731 -0.049; H 1.121 -3.478 -0.072; H -0.251 -3.229 -0.777; O -2.835 0.715 -1.918; H -2.484 1.382 -1.307; H -3.076 -0.074 -1.346; O -0.658 -3.074 2.487; H -0.364 -3.295 1.567; H 0.008 -2.439 2.825; O -3.250 -1.555 -0.605; H -2.464 -1.970 -1.005; H -3.044 -1.476 0.359; O -4.549 -1.265 4.011; H -5.445 -1.266 3.638; H -4.523 -0.477 4.578; O 4.396 -2.891 -2.185; H 4.078 -2.251 -2.870; H 4.472 -3.738 -2.649; O 2.792 -3.084 0.065; H 3.334 -3.001 -0.754; H 2.935 -2.247 0.565; O -1.571 3.041 1.823; H -1.223 3.503 1.043; H -2.536 3.112 1.741; O 3.490 -1.103 -4.066; H 2.515 -1.201 -4.054; H 3.654 -0.189 -3.787; O 3.158 -0.765 1.554; H 2.925 -0.009 0.993; H 2.436 -0.807 2.225; O 1.050 -0.966 3.336; H 0.435 -0.276 3.011; H 1.191 -0.776 4.277"}, {"species": "[Au(SO₄)(H₂O)]⁻", "spin": "singlet", "coordination_number": 2, "shape": "linear", "opposite_each_other": ["H₂O and sulfuryl O of SO₄"], "bonds_to_the_centre": [{"donor": "sulfuryl O of SO₄", "B3LYP-D4_lengths_Å": [2.022], "ωB97M-V_bond_orders": [0.4]}, {"donor": "H₂O", "B3LYP-D4_lengths_Å": [2.086], "ωB97M-V_bond_orders": [0.29]}], "ωB97M-V_charges_e": {"Au": 0.55, "SO₄": -1.73, "H₂O": 0.18}, "most_positive_proton": {"on": "O", "ωB97M-V_charge_e": 0.453, "B3LYP-D4_bond_length_Å": 0.974}, "ωB97M-V_levels_eV": {"highest filled": -9.464, "lowest empty": 0.613}, "ωB97M-V_dipole_D": 25.0, "ωB97M-V_SMD_solvation_energy_kJ_per_mol": -433.1, "CCSD_T1_diagnostic": 0.017, "B3LYP-D4_zero_point_energy_kJ_per_mol": 110.4, "symmetry_number": 1, "searched": {"relaxations by the learned potential": 220, "constitutions ranked by DFT": 10, "forms that DFT began to relax": 9}, "B3LYP-D4_harmonic_wavenumbers_cm⁻¹": "50 78 143 146 152 271 412 425 482 561 580 600 643 755 835 1002 1117 1128 1587 3710 3777", "B3LYP-D4_atoms_Å": "Au 0.000 0.000 0.000; O 3.360 0.225 -0.757; S 3.043 0.074 0.672; O 3.958 0.839 1.530; O 1.644 0.727 0.926; O 2.959 -1.342 1.064; O -1.721 -0.713 -0.938; H -2.318 -1.177 -0.322; H -2.252 0.001 -1.333", "its_clusters_with_outer_waters": [{"hydrogen_bonds_given_to_the_outer_waters": 2, "hydrogen_bonds_taken_from_them": 9, "ωB97M-V_charge_on_them_e": -0.18, "B3LYP-D4_bonds_to_the_centre_Å": {"sulfuryl O of SO₄": [2.053], "H₂O": [2.057]}, "ωB97M-V_chemical_potential_less_that_with_no_outer_waters_kJ_per_mol": -31.3}], "the_first_cluster's_B3LYP-D4_atoms_Å": "Au 0.000 0.000 0.000; O 3.138 1.113 -0.570; S 3.027 0.152 0.546; O 4.005 0.430 1.603; O 1.641 0.302 1.195; O 3.150 -1.236 0.048; O -1.620 -0.270 -1.239; H -1.635 0.547 -1.835; H -1.376 -1.040 -1.847; O 1.901 -1.989 -2.450; H 2.159 -1.863 -1.516; H 2.411 -1.280 -2.901; O 6.685 -0.025 0.539; H 5.843 0.178 0.991; H 6.409 -0.584 -0.216; O 4.011 3.100 2.588; H 4.033 3.508 1.691; H 4.107 2.147 2.385; O 1.219 2.836 2.478; H 2.172 3.014 2.657; H 1.235 1.937 2.093; O 5.445 -1.555 -1.548; H 5.713 -2.472 -1.715; H 4.639 -1.617 -0.991; O 3.785 3.854 -0.106; H 2.874 4.213 -0.049; H 3.640 2.912 -0.330; O 1.027 4.357 0.232; H 0.993 3.847 1.085; H 0.476 5.143 0.358; O -0.776 -2.175 -2.827; H 0.209 -2.121 -2.697; H -1.022 -3.075 -2.563; O -1.424 1.910 -2.682; H -1.420 1.745 -3.638; H -0.493 2.176 -2.455; O 1.077 2.673 -1.958; H 0.982 3.310 -1.213; H 1.687 1.999 -1.604; O 1.439 -3.247 1.055; H 0.565 -2.829 1.010; H 2.050 -2.549 0.742; O 3.704 0.072 -3.152; H 3.468 0.541 -2.326; H 4.439 -0.505 -2.861"}], "notes_on_the_results": {"doubts": ["[Au(HSO₄)(H₂O)]: Other clusters with outer waters were dropped as DFT relaxed them (in 1 attempt, a hydroxide or hydronium ion split off), so any that lasted may be untypical."]}, "run_times": ["a search by a learned potential (OrbMol-v2, with a cheap continuum), with single points and forces by B3LYP-D4 in C-PCM water in PySCF, 2 runs (12 to 13 atoms): 81 to 170 s each on 16 vCPUs (AMD EPYC, Intel Xeon).", "relaxation of the likeliest forms by B3LYP-D4 in C-PCM water, in PySCF, 2 runs (12 to 13 atoms): 409 to 500 s each on 8 vCPUs (AMD EPYC, Intel Xeon).", "a search by a learned potential (OrbMol-v2, with a cheap continuum), with single points by B3LYP-D4 in C-PCM water in PySCF (3 atoms): 18 s on 8 vCPUs (AMD EPYC).", "relaxation of the likeliest forms by B3LYP-D4 in C-PCM water, in PySCF (3 atoms): 17 s on 4 vCPUs (AMD EPYC).", "vibrations by B3LYP-D4 in C-PCM water, in PySCF, 3 runs (3 to 10 atoms): 5 to 286 s each on 4 vCPUs (AMD EPYC).", "def2-TZVPD single points in PySCF, in four functionals in SMD water, and in ωB97M-V also in C-PCM and a vacuum, 6 runs (3 to 10 atoms): 11 to 265 s each on 4 vCPUs (AMD EPYC, Intel Xeon).", "a search for forms with more bound waters by a learned potential (OrbMol-v2, with a cheap continuum), with single points by B3LYP-D4 in C-PCM water in PySCF, 2 runs (12 to 13 atoms): 23 to 25 s each on 8 vCPUs (Intel Xeon).", "a search of outer waters by a learned potential (OrbMol-v2, with a cheap continuum), 2 runs (45 to 46 atoms): 717 to 895 s each on 32 vCPUs (AMD EPYC).", "relaxation with outer waters by B3LYP-D4 in C-PCM water, in PySCF, 2 runs (45 to 46 atoms): 707 to 893 s each on 16 vCPUs (AMD EPYC, Intel Xeon).", "vibrations with outer waters by B3LYP-D4 in C-PCM water, in PySCF, 4 runs (45 to 46 atoms): 1,119 to 1,714 s each on 32 vCPUs (AMD EPYC).", "def2-TZVPD single points in PySCF, in three functionals in SMD water, 2 runs (45 to 46 atoms): 1,082 to 1,102 s each on 16 vCPUs (AMD EPYC, Intel Xeon)."]}